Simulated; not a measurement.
{"series": "The ions of ZrF₃₋ₙ(OH)ₙ, in the gas", "what_changes": "the number of F ligands that OH replaces, n", "about": "These values are gathered from the members' own records, and the series may have further members that aren't given here. A pair of members is compared in the methods that have both. The methods disagree on it if two put it in opposite orders, each by more than any stated margin, and it's otherwise too close to tell if one is within that margin. Signs are counted likewise. A percentage is null where the mean size is within the margin. Agreement between methods doesn't show that they're right.", "quantities": [{"quantity": "the vertical ionisation energy, in eV", "methods_and_checks": ["Single points in PySCF, in a triple-zeta basis with diffuse functions (quadruple zeta for CCSD(T)), on ωB97X-D3(BJ) structures, with a shared spin–orbit shift and, unless the value is vertical, zero-point energy. A member may never have been made. The check that follows covers only the members that are marked as within it. On 24 measured vertical ionisation energies of transition metals' compounds (d⁰ and d¹⁰ halides and oxides, metallocenes and two carbonyls), ωB97M-V is off by a mean of 0.22 eV (2.3%), which passes the limit of 5% that was set beforehand, as do its trends."], "members": [{"member": "ZrF3", "note": "It's within the check.", "ωB97M-V": 8.15, "PBE0-D3(BJ)": 8.24, "r²SCAN-D4": 8.16, "B2GP-PLYP-D3(BJ)": 8.19, "CCSD(T)": 8.19}, {"member": "ZrF2(OH)", "ωB97M-V": 7.56, "PBE0-D3(BJ)": 7.63, "r²SCAN-D4": 7.58, "B2GP-PLYP-D3(BJ)": 7.59, "CCSD(T)": 7.6}, {"member": "ZrF(OH)2", "ωB97M-V": 7.01, "PBE0-D3(BJ)": 7.08, "r²SCAN-D4": 7.04, "B2GP-PLYP-D3(BJ)": 7.03, "CCSD(T)": 7.06}, {"member": "Zr(OH)3", "ωB97M-V": 6.5, "PBE0-D3(BJ)": 6.56, "r²SCAN-D4": 6.54, "B2GP-PLYP-D3(BJ)": 6.52, "CCSD(T)": 6.56}], "agreement": {"margin": 0.05, "all methods": {"on_each_member's_sign": {"agree": 4, "disagree": 0}, "on_each_pair's_order": {"agree": 6, "disagree": 0}}, "PBE0-D3(BJ) against ωB97M-V": {"on_each_member's_sign": {"agree": 4, "disagree": 0}, "on_each_pair's_order": {"agree": 6, "disagree": 0}, "mean_difference": 0.0725, "mean_absolute_difference_as_percent_of_the_mean_size": 1.0, "mean_absolute_difference_in_changes_between_members_as_percent_of_their_mean_size": 1.6}, "r²SCAN-D4 against ωB97M-V": {"on_each_member's_sign": {"agree": 4, "disagree": 0}, "on_each_pair's_order": {"agree": 6, "disagree": 0}, "mean_difference": 0.025, "mean_absolute_difference_as_percent_of_the_mean_size": 0.3, "mean_absolute_difference_in_changes_between_members_as_percent_of_their_mean_size": 1.8}, "B2GP-PLYP-D3(BJ) against ωB97M-V": {"on_each_member's_sign": {"agree": 4, "disagree": 0}, "on_each_pair's_order": {"agree": 6, "disagree": 0}, "mean_difference": 0.0275, "mean_absolute_difference_as_percent_of_the_mean_size": 0.4, "mean_absolute_difference_in_changes_between_members_as_percent_of_their_mean_size": 1.3}, "CCSD(T) against ωB97M-V": {"on_each_member's_sign": {"agree": 4, "disagree": 0}, "on_each_pair's_order": {"agree": 6, "disagree": 0}, "mean_difference": 0.0475, "mean_absolute_difference_as_percent_of_the_mean_size": 0.7, "mean_absolute_difference_in_changes_between_members_as_percent_of_their_mean_size": 1.3}}}, {"quantity": "the adiabatic ionisation energy, in eV", "methods_and_checks": ["Single points in PySCF, in a triple-zeta basis with diffuse functions (quadruple zeta for CCSD(T)), on ωB97X-D3(BJ) structures, with a shared spin–orbit shift and, unless the value is vertical, zero-point energy. A member may never have been made. Each ion has the lowest form that any start reached. Other isomers weren't searched for, and may lie lower. The check that follows covers only the members that are marked as within it. On 23 measured adiabatic ionisation energies of transition metals' compounds (small oxides, carbonyls, Cp compounds and three monofluorides), ωB97M-V is off by a mean of 0.22 eV (2.9%), which passes the limit of 5% that was set beforehand, as do its trends."], "members": [{"member": "ZrF3", "ωB97M-V": 7.88, "PBE0-D3(BJ)": 7.91, "r²SCAN-D4": 7.85, "B2GP-PLYP-D3(BJ)": 7.94, "CCSD(T)": 7.93}, {"member": "ZrF2(OH)", "ωB97M-V": 7.31, "PBE0-D3(BJ)": 7.33, "r²SCAN-D4": 7.29, "B2GP-PLYP-D3(BJ)": 7.35, "CCSD(T)": 7.37}, {"member": "ZrF(OH)2", "ωB97M-V": 6.79, "PBE0-D3(BJ)": 6.8, "r²SCAN-D4": 6.79, "B2GP-PLYP-D3(BJ)": 6.83, "CCSD(T)": 6.86}, {"member": "Zr(OH)3", "ωB97M-V": 6.32, "PBE0-D3(BJ)": 6.33, "r²SCAN-D4": 6.33, "B2GP-PLYP-D3(BJ)": 6.35, "CCSD(T)": 6.4}], "agreement": {"margin": 0.05, "all methods": {"on_each_member's_sign": {"agree": 4, "disagree": 0}, "on_each_pair's_order": {"agree": 6, "disagree": 0}}, "PBE0-D3(BJ) against ωB97M-V": {"on_each_member's_sign": {"agree": 4, "disagree": 0}, "on_each_pair's_order": {"agree": 6, "disagree": 0}, "mean_difference": 0.0175, "mean_absolute_difference_as_percent_of_the_mean_size": 0.2, "mean_absolute_difference_in_changes_between_members_as_percent_of_their_mean_size": 1.3}, "r²SCAN-D4 against ωB97M-V": {"on_each_member's_sign": {"agree": 4, "disagree": 0}, "on_each_pair's_order": {"agree": 6, "disagree": 0}, "mean_difference": -0.01, "mean_absolute_difference_as_percent_of_the_mean_size": 0.2, "mean_absolute_difference_in_changes_between_members_as_percent_of_their_mean_size": 2.7}, "B2GP-PLYP-D3(BJ) against ωB97M-V": {"on_each_member's_sign": {"agree": 4, "disagree": 0}, "on_each_pair's_order": {"agree": 6, "disagree": 0}, "mean_difference": 0.0425, "mean_absolute_difference_as_percent_of_the_mean_size": 0.6, "mean_absolute_difference_in_changes_between_members_as_percent_of_their_mean_size": 1.7}, "CCSD(T) against ωB97M-V": {"on_each_member's_sign": {"agree": 4, "disagree": 0}, "on_each_pair's_order": {"agree": 6, "disagree": 0}, "mean_difference": 0.065, "mean_absolute_difference_as_percent_of_the_mean_size": 0.9, "mean_absolute_difference_in_changes_between_members_as_percent_of_their_mean_size": 1.9}}}, {"quantity": "the adiabatic electron affinity, in eV", "methods_and_checks": ["Single points in PySCF, in a triple-zeta basis with diffuse functions (quadruple zeta for CCSD(T)), on ωB97X-D3(BJ) structures, with a shared spin–orbit shift and, unless the value is vertical, zero-point energy. A member may never have been made. Each ion has the lowest form that any start reached. Other isomers weren't searched for, and may lie lower. The check that follows covers only the members that are marked as within it. On 36 measured adiabatic electron affinities of transition metals' compounds (mostly oxides and carbonyls, with only two halides), ωB97M-V is off by a mean of 0.20 eV (9.8%), which passes the limit of 12% that was set beforehand, as do its trends."], "members": [{"member": "ZrF3", "ωB97M-V": 1.01, "PBE0-D3(BJ)": 0.9, "r²SCAN-D4": 0.83, "B2GP-PLYP-D3(BJ)": 1.02, "CCSD(T)": 1.12}, {"member": "ZrF2(OH)", "ωB97M-V": 0.72, "PBE0-D3(BJ)": 0.65, "r²SCAN-D4": 0.6, "B2GP-PLYP-D3(BJ)": 0.75, "CCSD(T)": 0.85}, {"member": "ZrF(OH)2", "ωB97M-V": 0.46, "PBE0-D3(BJ)": 0.41, "r²SCAN-D4": 0.37, "B2GP-PLYP-D3(BJ)": 0.5, "CCSD(T)": 0.6}, {"member": "Zr(OH)3", "ωB97M-V": 0.22, "PBE0-D3(BJ)": 0.21, "r²SCAN-D4": 0.18, "B2GP-PLYP-D3(BJ)": 0.28, "CCSD(T)": 0.38}], "agreement": {"margin": 0.05, "all methods": {"on_each_member's_sign": {"agree": 4, "disagree": 0}, "on_each_pair's_order": {"agree": 6, "disagree": 0}}, "PBE0-D3(BJ) against ωB97M-V": {"on_each_member's_sign": {"agree": 4, "disagree": 0}, "on_each_pair's_order": {"agree": 6, "disagree": 0}, "mean_difference": -0.06, "mean_absolute_difference_as_percent_of_the_mean_size": 10.0, "mean_absolute_difference_in_changes_between_members_as_percent_of_their_mean_size": 12.2}, "r²SCAN-D4 against ωB97M-V": {"on_each_member's_sign": {"agree": 4, "disagree": 0}, "on_each_pair's_order": {"agree": 6, "disagree": 0}, "mean_difference": -0.108, "mean_absolute_difference_as_percent_of_the_mean_size": 17.8, "mean_absolute_difference_in_changes_between_members_as_percent_of_their_mean_size": 17.1}, "B2GP-PLYP-D3(BJ) against ωB97M-V": {"on_each_member's_sign": {"agree": 4, "disagree": 0}, "on_each_pair's_order": {"agree": 6, "disagree": 0}, "mean_difference": 0.035, "mean_absolute_difference_as_percent_of_the_mean_size": 5.8, "mean_absolute_difference_in_changes_between_members_as_percent_of_their_mean_size": 6.1}, "CCSD(T) against ωB97M-V": {"on_each_member's_sign": {"agree": 4, "disagree": 0}, "on_each_pair's_order": {"agree": 6, "disagree": 0}, "mean_difference": 0.135, "mean_absolute_difference_as_percent_of_the_mean_size": 22.4, "mean_absolute_difference_in_changes_between_members_as_percent_of_their_mean_size": 6.1}}}, {"quantity": "the peak of the total cross section for ionisation by electrons, in Å²", "methods_and_checks": ["The binary-encounter-Bethe (BEB) model, on PySCF's Hartree–Fock orbitals with its threshold moved to DFT's ionisation energy, or on G₀W₀'s levels from ωB97X-D3(BJ). Both have core potentials beyond Ne. On 1 measured peak cross section of a transition metal's compound, BEB on Hartree–Fock's levels is off by 0.30 Å² (2.0%), but that is too few to judge."], "members": [{"member": "ZrF3", "BEB on Hartree–Fock's levels": 6.55, "BEB on G₀W₀'s levels": 7.85}, {"member": "ZrF2(OH)", "BEB on Hartree–Fock's levels": 7.54, "BEB on G₀W₀'s levels": 8.96}, {"member": "ZrF(OH)2", "BEB on Hartree–Fock's levels": 8.64, "BEB on G₀W₀'s levels": 10.2}, {"member": "Zr(OH)3", "BEB on Hartree–Fock's levels": 9.88, "BEB on G₀W₀'s levels": 11.6}], "agreement": {"BEB on G₀W₀'s levels against BEB on Hartree–Fock's levels": {"on_each_member's_sign": {"agree": 4, "disagree": 0}, "on_each_pair's_order": {"agree": 6, "disagree": 0}, "mean_difference": 1.5, "mean_absolute_difference_as_percent_of_the_mean_size": 18.4, "mean_absolute_difference_in_changes_between_members_as_percent_of_their_mean_size": 12.6}}}, {"quantity": "the mean static electronic polarisability, in Å³", "methods_and_checks": ["ωB97M-V without its VV10 term, in PySCF, with all electrons in x2c-TZVPPall and diffuse functions. The polarisability is the electronic part alone, from the dipole in small static fields. The check that follows covers only the members that are marked as within it. On 16 measured polarisabilities (of hydrides, halides, three metallocenes and OsO4), ωB97M-V is off by a mean of 0.31 Å³ (3.6%), which passes the limit of 6% that was set beforehand, as do its trends."], "members": [{"member": "ZrF3", "ωB97M-V": 6.65}, {"member": "ZrF2(OH)", "ωB97M-V": 7.57}, {"member": "ZrF(OH)2", "ωB97M-V": 8.53}, {"member": "Zr(OH)3", "ωB97M-V": 9.52}]}]}